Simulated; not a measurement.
{"formula": "Ba2YMgTe5", "space_group": "Cmc2_1", "property": "plasma frequency and Fermi velocity", "method": {"name": "r²SCAN+rVV10", "program": "The DFT code and BoltzTraP2 26.3.1", "known_error": "In our tests on 28 metals, its plasma frequencies missed the measured ones by 13% in the median and were mostly too high, most of all in the magnets Fe and FeSn, at 1.7 and 2.6 times the measured."}, "notes": ["BoltzTraP2 interpolated the bands from 460 irreducible k-points. The sums over the Fermi surface are at 300 K, without spin–orbit coupling. The plasma frequency is Drude's, unscreened. All electrons are taken to have one mean free path λ, which isn't calculated. Correlations that make electrons heavier are left out."], "caution": "The crystal's structure or ground state is in some doubt; see the notes after the results.", "values": {"plasma_frequency_eV": 1.38, "rms_fermi_velocity_1e5_m_per_s": 2.06, "resistivity_times_mean_free_path_1e-16_ohm_m2": 57.0, "lowest_plasma_frequency_eV": 1.17, "highest_plasma_frequency_eV": 1.68, "resistivity_times_mean_free_path_along_best_axis_1e-16_ohm_m2": 38.7, "resistivity_times_mean_free_path_along_worst_axis_1e-16_ohm_m2": 76.6}, "structure": {"cell": {"a": 4.625, "b": 19.814, "c": 13.955}, "sites": [["Ba", "4a", 0, 0.1135, 0], ["Ba", "4a", 0, 0.1283, 0.3717], ["Y", "4a", 0, 0.2069, 0.673], ["Mg", "4a", 0, 0.4435, 0.246], ["Te", "4a", 0, 0.0512, 0.6382], ["Te", "4a", 0, 0.2923, 0.027], ["Te", "4a", 0, 0.3078, 0.3229], ["Te", "4a", 0, 0.3589, 0.6823], ["Te", "4a", 0, 0.495, 0.9206]], "relaxed_in": "r²SCAN+rVV10", "starting_structure": "a calculated one from the Alexandria database"}, "ground_state": {"method": "r²SCAN+rVV10", "program": "dft", "energy_above_hull_meV_per_atom": 74, "magnetic_order": "none"}, "notes_on_the_results": {"notes": ["The plasma frequency is 1.68 eV along a, 1.23 along c and 1.17 along b, with a root mean square of 1.38. On their own k-mesh, these sums have 0.61 states per eV and atom at the Fermi level.", "The resistivity times λ is 38.7 × 10⁻¹⁶ Ω m² along a, 72.7 along b and 76.6 along c, with a harmonic mean of 57.0.", "The remaining notes are on the crystal's structure and ground state.", "Spin–orbit coupling takes the ground state's density of states at the Fermi level from 0.61 to 0.45 per eV per atom. So large a change may come from a sharp peak, and is then unreliable."]}, "run_times": {"this_property": ["r²SCAN+rVV10 single point with band energies, 7 runs (18 atoms, 80 k-points): from 37 s (bands at 165 k-points) to 2.2 min (bands at 320 k-points) on 16 vCPUs, summing to 8.7 min.", "BoltzTraP2, band interpolation and Boltzmann transport, 4 runs (18 atoms, 9 bands): from 1 s (28 irreducible k-points) to 2 s (460 irreducible k-points) on 4 vCPUs (AMD EPYC), summing to 6 s.", "Together these used 2.3 vCPU-hours."]}}